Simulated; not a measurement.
{"formula": "Al2PuCl8", "space_group": "C2/c", "property": "Bader charges", "method": {"name": "r²SCAN+rVV10, with Bader's analysis of the density", "program": "our DFT code", "known_error": "In our tests on over 100 crystals, our DFT code's and VASP's mean charges of an element differed by 0.01 e in the median, and by about 0.3 e at most, in perchlorates, where our DFT code's match a calculation with all the electrons."}, "notes": ["A Bader charge is not an oxidation state: in a salt it's usually smaller, and in an alloy it also counts how the atoms share the space.", "Our own script averages the atoms' charges, and gives any maximum of the density on a bond between two like atoms of a non-metal or metalloid to those atoms.", "The values leave out spin–orbit coupling.", "The remaining notes are on the crystal's structure and ground state.", "A partly filled 5f shell has several states in r²SCAN, and a calculation can end in one that is up to 0.1 eV per atom above the lowest, with another gap and another ranking of the magnetic orders.", "r²SCAN puts the filled 5f levels of plutonium too high and the empty ones too low, so the real gap may be much wider than r²SCAN's, as it was by 1.5 to 2 eV in our tests of three dioxides.", "The ground state's two gaps alone don't show whether spin–orbit coupling has inverted the bands.", "With spin–orbit coupling a gap in r²SCAN+rVV10 is usually too narrow, unless the bands are inverted, so it needn't be nearer the real one than the gap without.", "r²SCAN+rVV10 can choose the wrong magnetic order, or give one to a crystal that really has none."], "caution": "The crystal's structure or ground state is in some doubt; see the notes after the results.", "values": {"mean_charges_e": {"Al": 2.45, "Pu": 1.59, "Cl": -0.81}, "mean_basin_volumes_Å3": {"Al": 4.5, "Pu": 23.9, "Cl": 33.2}}, "structure": {"cell": {"a": 16.096, "b": 9.225, "c": 10.463, "beta": 129.39}, "sites": [["Al", "8f", 0.0965, 0.2667, 0.055], ["Pu", "4e", 0, 0.0364, 0.25], ["Cl", "8f", 0.0649, 0.1705, 0.6005], ["Cl", "8f", 0.1074, 0.4747, -0.012], ["Cl", "8f", 0.1467, 0.2535, 0.3011], ["Cl", "8f", 0.1882, 0.1095, 1.0363]], "relaxed_in": "r²SCAN+rVV10", "starting_structure": "a calculated one from the Alexandria database"}, "ground_state": {"method": "r²SCAN+rVV10", "program": "our DFT code", "energy_above_hull_meV_per_atom": 82, "magnetic_order": "ferromagnetic", "kind_of_order_is_decided_in_this_method": false}, "notes_on_the_results": {"notes": ["The remaining notes are on the crystal's structure and ground state.", "The ground state's moments on plutonium are the spins alone, without the orbital moments that spin–orbit coupling brings. The real moments on plutonium, and their order, may be quite different, or they may vanish.", "The magnetic order is undecided, since the lowest states are too close to rank with confidence."]}, "run_times": {"this_property": ["Our DFT code, r²SCAN+rVV10 single point with Bader charges (22 atoms, 4×4×4 k-mesh, spin-polarised): 7.6 min on 16 vCPUs (Intel Xeon)."]}}